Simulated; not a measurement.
{"material": "amorphous SiO₂/largely crystalline HfO₂ with an oxide layer of Th, at 10.9×10¹⁴ cations/cm²", "family": "thinner and thicker dipole layers between amorphous silica and largely crystalline hafnia", "design": {"dopant": "Th", "codopant": null, "share": 50, "cations": 12}, "added_cations_1e14_per_cm2": {"Th": 10.88}, "method": "Learned potentials made this structure. NEP89 quenched the two films, and PET-MAD relaxed them, and then, with every mass set to 25 u, melted the middle of the stack at 5000 K, held it at 3200 K for 4.5 ps, cooled it to 1400 K in 9 ps and then to 100 K, and relaxed it. r²SCAN at 500 eV (PAW, Γ point, dipole correction) then relaxed it for up to 12 steps, towards 0.12 eV/Å. Atoms tagged 0 stayed where the potentials put them, and those tagged 2 moved as one body. The undoped stacks' and crystalline oxides' values were calculated beforehand in the DFT code, with the same PAW files. A threshold shift is the vacuum step of a blank, which is the same stack with a layer of HfO₂, less this stack's. The blank's layer has as many cations as this one. What HSE06 adds to the blank is taken from a blank with eight. No cell was tested for whether bonds still join the silica to the hafnia.", "check_against_measurements": "At this dose the method failed its check. With La, Al and Y, mean shifts from the blank were 0.37 V off, where predicting no shift gives 0.29, though the three came out in the measured order. From the stack with no layer, which wasn't the check's zero, they were 0.20 V off. The measured values were interpolated or scaled from other doses, and the other elements and quantities are unchecked at this one. No measured shift was compared for Th.", "limits": "There is no silicon channel, gate metal or fixed charge, and the layer was put at the interface by hand. The potentials have no explicit long-range electrostatics. PET-MAD's energies favour large dipoles more than r²SCAN's do, so it probably exaggerates differences between layers. The slab's free faces can set its gap. The melt's height is fixed by an assumed volume for each oxide, which the added thickness mostly repeats.", "note": "This is one small glass. Its step scatters from glass to glass by 0.6 to 1.2 V, depending on the layer, so only the mean of many is a prediction. A state's shares are as the DFT code divides it among the atoms, and another division would give other shares.", "zero_of_the_shifts": "The blank only adds HfO₂ to HfO₂, which should shift nothing, yet its vacuum step lies 0.41 ± 0.05 V from that of the stack with no layer, for an unknown cause. So the zero of these shifts is unsure by about that much, and those from the blank were mostly more negative than the measured ones.", "threshold_shift_of_all_cells_V": {"mean": -0.515, "standard_error": 0.069, "cells": 127, "mean_from_the_stack_with_no_layer": -0.105}, "r2SCAN": {"vacuum_step_hafnia_less_silica_eV": -1.852, "slab_gap_eV": 4.08, "highest_filled_state_shares": {"Si": 0.01, "O": 0.95, "Hf": 0.01, "Th": 0.03}, "lowest_empty_state_shares": {"Si": 0.0, "O": 0.4, "Hf": 0.59, "Th": 0.02}, "threshold_shift_V": 0.188, "largest_force_left_eV_per_angstrom": 0.09, "dopants": {"Th": {"effective_coordination_number": 5.7, "oxygen_bond_angstrom": 2.339, "share_of_its_oxygens_on_Si": 0.48, "share_of_its_oxygens_on_Hf": 0.43}}, "Si_O_Si_bridges": 37, "oxygens_on_one_Si": 22, "O_O_bonds": 0}, "structure_from_the_learned_potentials": {"cell_angstrom": [10.5, 10.5, 31.0], "elements": "Si O O Si O O O O O O O O O O Si O O O O Si O Si O Si O O O Si O O Si O Si Si O O O O O Si O O Si Si Si Si Si O O O O O O Si Si O O O Si Si Si Si O O O O O O Si Si O O O O O Hf O O Hf Hf O O O Hf Hf O Hf O Hf O O Hf O O O O O O O O O O Hf Hf O Hf O Hf Hf Hf O O Hf O O O O O O O O Hf O O O O O O Hf O O Hf O Hf Hf O Hf O Hf Hf Hf O O O Th O O Th Th O O O O Th O O Th Th O O O Th O Th Th O O Th O O O Th O O Th O O O O O", "tags": "011000001100101101111111010100100110011011101011111001101100001100000110122221121212221222111222221221211121111121112211121121211222111122212122111111111111111111111111111111111111", "positions_angstrom": [[5.218, 5.362, 7.774], [2.152, 4.725, 12.94], [8.427, 5.862, 9.576], [4.324, 3.213, 5.886], [1.137, 1.319, 5.701], [6.629, 0.207, 5.904], [0.399, 10.289, 7.856], [4.559, 6.758, 7.215], [2.955, 4.637, 9.571], [5.295, 3.526, 13.267], [2.836, 3.386, 5.244], [2.194, 7.564, 6.431], [0.062, 9.517, 11.746], [7.838, 1.337, 8.021], [1.729, 3.719, 9.057], [1.073, 8.276, 9.505], [4.456, 1.588, 6.014], [9.1, 9.151, 9.62], [0.177, 6.9, 18.251], [10.168, 1.643, 15.694], [5.656, 5.459, 9.356], [2.477, 9.04, 9.757], [2.63, 8.582, 11.361], [5.463, 2.311, 14.334], [0.028, 6.51, 5.283], [2.187, 0.101, 9.815], [10.154, 7.907, 7.436], [7.421, 7.112, 15.157], [5.563, 3.87, 5.009], [4.366, 4.037, 7.308], [6.982, 5.904, 10.317], [4.326, 9.26, 6.063], [7.028, 4.199, 5.711], [9.349, 4.746, 8.862], [1.58, 2.564, 10.207], [3.38, 8.829, 8.427], [7.637, 2.713, 5.92], [6.56, 1.638, 10.084], [4.398, 3.146, 17.711], [1.472, 2.885, 5.98], [2.495, 6.954, 16.541], [9.051, 1.032, 10.542], [9.124, 9.953, 11.05], [0.607, 7.782, 6.113], [0.732, 5.516, 13.174], [0.201, 0.11, 6.234], [2.627, 1.416, 10.599], [6.361, 1.152, 13.636], [9.014, 2.058, 14.596], [6.906, 4.799, 11.509], [6.733, 7.392, 10.833], [1.792, 2.91, 7.572], [9.182, 0.542, 5.923], [8.066, 1.845, 9.512], [5.253, 0.761, 9.608], [9.522, 5.233, 7.333], [4.077, 1.865, 9.969], [8.618, 3.348, 9.316], [10.381, 8.952, 8.669], [7.81, 1.194, 6.419], [5.103, 0.162, 6.456], [3.623, 8.076, 7.002], [0.391, 4.611, 9.288], [5.024, 9.994, 10.577], [5.194, 0.178, 8.063], [0.514, 9.245, 5.399], [6.644, 5.122, 7.006], [0.252, 3.848, 5.507], [9.777, 5.136, 5.745], [1.156, 8.343, 12.189], [1.196, 2.135, 15.286], [8.309, 4.967, 5.024], [6.314, 6.744, 16.317], [5.478, 8.538, 24.166], [5.479, 5.819, 23.981], [1.981, 7.074, 25.563], [1.98, 5.82, 23.981], [3.748, 9.886, 22.344], [9.129, 5.777, 21.829], [5.476, 1.818, 25.555], [7.222, 1.885, 22.131], [3.726, 0.525, 25.919], [3.639, 4.623, 22.246], [7.227, 9.656, 24.452], [0.228, 4.411, 24.469], [1.975, 3.294, 24.173], [3.804, 8.614, 20.602], [7.224, 2.966, 25.989], [8.975, 1.818, 25.557], [8.978, 3.297, 24.176], [5.792, 1.976, 19.984], [5.503, 0.781, 21.804], [7.227, 3.759, 18.533], [7.227, 8.22, 25.985], [1.971, 0.57, 23.968], [8.982, 5.825, 23.988], [8.974, 0.572, 23.968], [1.98, 8.54, 24.165], [0.25, 10.34, 22.226], [0.225, 2.965, 25.991], [5.476, 0.568, 23.967], [7.247, 4.845, 22.286], [3.728, 4.408, 24.462], [2.413, 10.435, 18.152], [0.283, 4.729, 22.389], [5.241, 5.82, 21.955], [3.729, 8.222, 25.984], [2.305, 6.436, 18.439], [1.836, 6.068, 21.832], [10.415, 8.163, 19.756], [3.833, 1.917, 21.802], [4.456, 0.309, 17.666], [5.478, 7.072, 25.564], [3.612, 8.407, 18.522], [5.438, 9.87, 20.354], [2.054, 1.946, 18.07], [7.224, 0.524, 25.924], [3.731, 5.777, 25.936], [1.508, 4.549, 17.676], [3.628, 7.139, 22.036], [1.931, 7.57, 20.206], [3.729, 9.657, 24.448], [5.675, 7.243, 20.582], [2.553, 10.252, 20.187], [7.229, 5.777, 25.942], [0.661, 9.442, 18.341], [8.979, 8.543, 24.174], [7.252, 9.778, 22.222], [8.876, 0.512, 21.759], [5.478, 3.293, 24.17], [0.236, 5.778, 25.945], [1.974, 1.818, 25.556], [8.954, 9.633, 20.194], [2.088, 0.763, 21.855], [7.359, 3.288, 20.625], [10.188, 10.499, 15.463], [0.23, 9.659, 24.45], [0.223, 0.524, 25.925], [8.981, 7.075, 25.57], [7.136, 8.703, 20.195], [7.227, 4.411, 24.467], [1.432, 2.27, 20.722], [3.726, 2.966, 25.985], [0.233, 8.221, 25.984], [0.598, 7.975, 15.974], [0.066, 7.211, 21.7], [2.726, 1.234, 12.187], [3.632, 3.35, 19.998], [2.489, 0.261, 14.173], [8.949, 1.879, 20.262], [6.636, 8.282, 18.354], [4.311, 9.503, 14.25], [1.426, 8.736, 13.745], [6.217, 1.838, 17.588], [0.692, 6.812, 12.118], [7.983, 9.689, 12.154], [3.983, 4.59, 11.616], [0.098, 3.144, 19.094], [9.068, 4.455, 20.327], [6.371, 2.919, 15.556], [1.926, 4.966, 20.133], [7.945, 3.906, 13.344], [0.584, 6.112, 14.681], [6.309, 5.923, 18.47], [5.434, 8.523, 12.188], [4.145, 5.602, 18.562], [8.727, 8.003, 15.579], [4.91, 8.924, 16.492], [6.692, 10.412, 16.246], [8.386, 7.059, 20.297], [9.8, 2.179, 17.179], [2.727, 3.493, 16.302], [6.636, 8.231, 14.239], [5.62, 4.547, 20.428], [7.997, 10.257, 14.454], [7.786, 5.728, 14.439], [3.996, 1.93, 14.973], [2.445, 9.724, 16.236], [9.935, 4.565, 12.848], [4.443, 6.546, 12.184]]}, "structure_after_r2SCAN": {"cell_angstrom": [10.5, 10.5, 31.0], "elements": "Si O O Si O O O O O O O O O O Si O O O O Si O Si O Si O O O Si O O Si O Si Si O O O O O Si O O Si Si Si Si Si O O O O O O Si Si O O O Si Si Si Si O O O O O O Si Si O O O O O Hf O O Hf Hf O O O Hf Hf O Hf O Hf O O Hf O O O O O O O O O O Hf Hf O Hf O Hf Hf Hf O O Hf O O O O O O O O Hf O O O O O O Hf O O Hf O Hf Hf O Hf O Hf Hf Hf O O O Th O O Th Th O O O O Th O O Th Th O O O Th O Th Th O O Th O O O Th O O Th O O O O O", "tags": "011000001100101101111111010100100110011011101011111001101100001100000110122221121212221222111222221221211121111121112211121121211222111122212122111111111111111111111111111111111111", "positions_angstrom": [[5.218, 5.362, 7.774], [2.287, 4.788, 13.073], [8.439, 5.924, 9.542], [4.324, 3.213, 5.886], [1.137, 1.319, 5.701], [6.629, 0.207, 5.904], [0.399, 10.289, 7.856], [4.559, 6.758, 7.215], [2.951, 4.758, 9.454], [5.255, 3.554, 13.015], [2.836, 3.386, 5.244], [2.194, 7.564, 6.431], [0.078, 9.558, 11.71], [7.838, 1.337, 8.021], [1.734, 3.8, 9.009], [1.088, 8.339, 9.528], [4.456, 1.588, 6.014], [9.086, 9.155, 9.592], [0.465, 7.18, 18.065], [10.308, 1.868, 15.429], [5.657, 5.484, 9.343], [2.492, 9.133, 9.734], [2.664, 8.699, 11.338], [5.526, 2.371, 14.074], [0.028, 6.51, 5.283], [2.194, 0.196, 9.765], [10.154, 7.907, 7.436], [7.533, 7.289, 14.995], [5.563, 3.87, 5.009], [4.366, 4.037, 7.308], [6.986, 6.014, 10.262], [4.326, 9.26, 6.063], [7.028, 4.199, 5.711], [9.349, 4.782, 8.863], [1.624, 2.679, 10.188], [3.38, 8.829, 8.427], [7.637, 2.713, 5.92], [6.576, 1.68, 10.072], [4.518, 3.457, 17.399], [1.472, 2.885, 5.98], [2.765, 7.233, 16.322], [9.093, 1.062, 10.493], [9.149, 9.986, 10.99], [0.607, 7.782, 6.113], [0.842, 5.572, 13.184], [0.201, 0.11, 6.234], [2.69, 1.529, 10.492], [6.42, 1.205, 13.408], [9.119, 2.181, 14.332], [6.91, 4.928, 11.46], [6.71, 7.514, 10.699], [1.792, 2.91, 7.572], [9.182, 0.542, 5.923], [8.079, 1.877, 9.494], [5.26, 0.834, 9.564], [9.522, 5.233, 7.333], [4.102, 1.982, 9.799], [8.611, 3.388, 9.317], [10.381, 8.952, 8.669], [7.81, 1.194, 6.419], [5.103, 0.162, 6.456], [3.623, 8.076, 7.002], [0.389, 4.665, 9.285], [4.948, 10.115, 10.552], [5.194, 0.178, 8.063], [0.514, 9.245, 5.399], [6.644, 5.122, 7.006], [0.252, 3.848, 5.507], [9.777, 5.136, 5.745], [1.201, 8.4, 12.132], [1.294, 2.403, 14.954], [8.309, 4.967, 5.024], [6.429, 6.9, 16.152], [5.76, 8.97, 23.897], [5.761, 6.251, 23.712], [2.263, 7.505, 25.294], [2.262, 6.252, 23.712], [4.032, 10.283, 22.075], [9.402, 6.124, 21.55], [5.758, 2.25, 25.286], [7.495, 2.262, 21.857], [4.008, 0.957, 25.65], [3.908, 5.018, 22.001], [7.509, 10.088, 24.183], [0.51, 4.842, 24.2], [2.257, 3.725, 23.904], [4.093, 8.968, 20.34], [7.506, 3.397, 25.72], [9.256, 2.25, 25.288], [9.259, 3.728, 23.907], [6.044, 2.304, 19.702], [5.77, 1.154, 21.513], [7.458, 4.057, 18.228], [7.509, 8.652, 25.716], [2.253, 1.001, 23.699], [9.264, 6.256, 23.718], [9.256, 1.003, 23.699], [2.262, 8.972, 23.896], [0.538, 10.735, 21.964], [0.507, 3.396, 25.722], [5.758, 0.999, 23.698], [7.537, 5.231, 22.042], [4.009, 4.84, 24.193], [2.572, 10.818, 17.889], [0.555, 5.097, 22.128], [5.526, 6.18, 21.702], [4.011, 8.653, 25.715], [2.624, 6.765, 18.241], [2.113, 6.46, 21.582], [10.672, 8.495, 19.55], [4.106, 2.31, 21.512], [4.605, 0.568, 17.455], [5.76, 7.504, 25.295], [3.914, 8.604, 18.309], [5.728, 10.217, 20.077], [2.117, 2.22, 17.643], [7.506, 0.955, 25.655], [4.013, 6.208, 25.667], [1.821, 4.821, 17.46], [3.92, 7.519, 21.778], [2.195, 7.949, 19.995], [4.01, 10.088, 24.179], [5.999, 7.607, 20.376], [2.851, 10.605, 19.908], [7.51, 6.208, 25.673], [0.868, 9.758, 18.15], [9.26, 8.974, 23.905], [7.521, 10.17, 21.971], [9.154, 0.877, 21.483], [5.76, 3.724, 23.901], [0.518, 6.209, 25.676], [2.256, 2.25, 25.287], [9.224, 9.996, 19.956], [2.379, 1.154, 21.552], [7.631, 3.614, 20.331], [10.388, 10.722, 15.255], [0.511, 10.09, 24.181], [0.505, 0.955, 25.656], [9.262, 7.507, 25.301], [7.414, 9.056, 19.917], [7.509, 4.842, 24.198], [1.73, 2.61, 20.344], [4.007, 3.398, 25.716], [0.514, 8.653, 25.714], [0.738, 8.129, 15.85], [0.332, 7.576, 21.487], [2.862, 1.403, 12.075], [3.879, 3.767, 19.699], [2.502, 0.417, 14.003], [9.231, 2.227, 19.975], [6.948, 8.564, 18.102], [4.324, 9.617, 14.048], [1.46, 8.827, 13.678], [6.312, 2.12, 17.302], [0.808, 6.845, 12.09], [7.999, 9.734, 12.072], [4.019, 4.723, 11.484], [0.308, 3.459, 18.747], [9.307, 4.817, 20.027], [6.509, 3.092, 15.194], [2.19, 5.347, 19.909], [8.012, 4.041, 13.222], [0.696, 6.182, 14.686], [6.62, 6.235, 18.294], [5.425, 8.622, 12.131], [4.417, 5.888, 18.456], [8.862, 8.145, 15.418], [4.995, 9.14, 16.245], [6.824, 10.676, 16.05], [8.693, 7.422, 20.036], [9.908, 2.483, 16.87], [2.845, 3.836, 15.867], [6.698, 8.44, 14.172], [5.919, 4.868, 20.215], [8.127, 10.424, 14.29], [7.862, 5.94, 14.216], [4.111, 2.014, 14.831], [2.604, 9.954, 16.058], [10.066, 4.629, 12.821], [4.448, 6.658, 12.153]]}, "run_times": ["melt and quench of 2 cells with the learned potential PET-MAD, 64 runs (180 atoms): 2,198 to 5,347 s each on 4 vCPUs (AMD EPYC, Intel Xeon).", "r²SCAN relaxation, 127 runs (180 atoms): 214 to 1,680 s each on 16 vCPUs (AMD EPYC, Intel Xeon).", "HSE06 single point, 4 runs (180 atoms): 546 to 1,137 s each on 16 vCPUs (AMD EPYC, Intel Xeon)."]}